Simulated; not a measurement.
{"formula": "SrCaMnTiO6", "space_group": "P2_1", "property": "effective masses", "method": {"name": "r²SCAN+U without spin–orbit coupling or phonons, as the bare bands' conductivity masses, averaged over each edge's carriers at 300 K", "program": "The DFT code and BoltzTraP2 26.3.1", "known_error": "We have no test on magnets, whose masses depend strongly on the functional and the U."}, "notes": ["A carrier's mass is the harmonic mean over directions.", "The distance to the next band is the least at one k-point, among the states within 0.1 eV of the edge.", "The masses are averaged over magnetic domains.", "The moments are held in their order, which a real crystal may have lost at 300 K. Another order, even of nearly the same energy, can halve or double a heavy mass.", "These masses can depend strongly on the U, and with the same U two codes differed by a quarter in one of our tests. Real carriers in such a crystal may hop as small polarons, which are left out.", "The remaining notes are on the crystal's structure and ground state.", "In our tests on oxides, the gap in r²SCAN with a U missed measured ones by 0.5 eV on average, and was about as often too wide as too narrow.", "r²SCAN+U can choose the wrong magnetic order, or give one to a crystal that really has none."], "structure": {"cell": {"a": 5.402, "b": 5.393, "c": 7.624, "beta": 90.04}, "sites": [["Sr", "2a", 0.2471, 0, 0.0005], ["Ca", "2a", 0.2523, 0.9666, 0.4998], ["Mn", "2a", 0.2484, 0.4877, 0.2539], ["Ti", "2a", 0.2484, 0.4871, 0.745], ["O", "2a", 0.0177, 0.7631, 0.7679], ["O", "2a", 0.0239, 0.7562, 0.2323], ["O", "2a", 0.1925, 0.4976, 0.4963], ["O", "2a", 0.2898, 0.4872, 0.0034], ["O", "2a", 0.474, 0.2203, 0.2827], ["O", "2a", 0.4827, 0.2139, 0.7172]], "relaxed_in": "r²SCAN+U (U = 1.7 eV on Mn and 1.4 eV on Ti)", "starting_structure": "a calculated one from the Materials Project"}, "values": {"electron_mass_mₑ": 0.56, "electron_masses_by_direction_mₑ": {"along c": 0.38, "along a": 0.74, "along b": 0.74}, "electron_density_of_states_mass_mₑ": 1.4, "effective_density_of_conduction_states_at_300_K_per_cm3": 4.3e+19, "distance_to_the_next_conduction_band_of_its_spin_eV": 0.03, "hole_mass_mₑ": 2.9, "hole_masses_by_direction_mₑ": {"at 8° from a": 2.8, "along b": 2.8, "at 8° from the normal to the ab plane": 3.0}, "hole_density_of_states_mass_mₑ": 6.1, "effective_density_of_valence_states_at_300_K_per_cm3": 3.8e+20, "distance_to_the_next_valence_band_of_its_spin_eV": 0.0}, "ground_state": {"method": "r²SCAN+U", "program": "dft", "energy_above_hull_meV_per_atom": 12, "magnetic_order": "antiferromagnetic"}, "notes_on_the_results": {"notes": ["The magnetic cell is twice as large as the crystal's primitive cell. That folds the bands, so the next band can be the same one, brought from another wavevector."]}, "run_times": {"this_property": ["r²SCAN+U single point with band energies, 7 runs (40 atoms, 96 k-points, spin-polarised): from 3.4 min (bands at 68 k-points) to 9.5 min (bands at 284 k-points) on 16 vCPUs, summing to 41 min.", "BoltzTraP2, band interpolation and Boltzmann transport (40 atoms, 28 bands, 593 irreducible k-points): 14 s on 4 vCPUs (AMD EPYC).", "Together these used 11 vCPU-hours."]}}